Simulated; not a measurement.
{"material": "amorphous Hf₀.₆B₀.₄O₁.₈ on 4H-SiC", "family": "amorphous insulators on GaN and silicon carbide", "design": {"channel": "4H-SiC", "host": "Hf", "guest": "B", "share": 0.4, "nitrogen": 0}, "what": "one periodic stack of amorphous Hf₀.₆B₀.₄O₁.₈ and 4H-SiC(0001), with two interfaces", "formula": "Hf21B14C120H24O75Si120", "method": "Quenched from the melt with the learned potential PET-MAD, and partly relaxed in r²SCAN with the channel's inner planes held. The barriers use this stack's line-up, HSE06 edges for the channel, and dielectric-dependent PBE0 edges for the vibrating glass. The channel is two mirrored halves, whose backs are capped with hydrogen and face each other across a gap.", "check_against_measurements": {"summary": "Barriers for holes were compared with 18 photoemission values from three groups, mostly of simple oxides on GaN. A change of insulator within one group's values was 0.63 eV off, against 1.03 eV for predicting no change, but among the metal oxides alone it was hardly better than predicting no change. Barriers for electrons failed the same check (1.6 eV off, no better than no change), and oxynitrides, the interface's own dipole and the other properties are unchecked.", "properties": {"barrier for holes": {"bar": "missed, with an error in a change of 0.63 eV, where 0.5 was allowed and predicting no change gives 1.03", "least_change_taken_as_resolved": "0.65 eV"}}, "failed": {"barrier for electrons": "an error in a change of 1.63 eV, against a bar of 0.50 and 1.60 for predicting no change"}}, "known_limit": "Against 12 measured cases on GaN and SiC, ten of this method's conduction edges were within about 0.8 eV, as often high as low. MgO's was about 3 eV too low, and that of an oxide of Al and Ti 1.5 eV too high. So a change in the barrier for electrons between insulators was no better than predicting none.", "caveats": ["By our own rule, a cell is partly crystallised if its cations' strongest Bragg peak is over half a perfect crystal's. Glassy ones have 0.15 to 0.4 of it, and some lie between.", "The hybrid's gaps of these glasses can miss those of real films by about 2 eV either way. Silica's is 9.9 eV against a measured 8.9 (Afanas'ev and Stesmans, 2000), and MgO's barriers on GaN are 2.3 eV for holes and 0.1 for electrons, against a measured 1.2 and 2.8 (Supardan and colleagues, 2019)."], "against_photoemission": "This very pair wasn't compared. In the check's HfO₂ on 4H-SiC, the insulator's conduction edge over the channel's valence edge is 0.23 eV above one group's measured value, and the barrier for holes is 0.57 eV above one group's measured value. This design may miss by another amount.", "quench_ps": 13.8, "partly_crystallised": false, "strongest_bragg_peak_of_the_cations": 0.256, "barriers_ev": {"electrons": 1.006, "holes": 2.868}, "r2scan_gap_at_one_k_point_ev": 2.356, "largest_force_left_ev_angstrom": 0.136, "structure_from_learned_potential": {"lattice_angstrom": [[9.228, 5.328, 0.0], [-9.228, 5.328, 0.0], [0.0, 0.0, 45.245]], "sites_fractional": [["Si", 0.9999, 0.5042, 0.6075], ["Si", 0.168, 0.8322, 0.6071], ["Si", 0.9995, 0.9973, 0.6035], ["Si", 0.1654, 0.3339, 0.606], ["Si", 0.3311, 0.6647, 0.6057], ["Si", 0.3298, 0.1662, 0.6072], ["Si", 0.4975, 0.5004, 0.6061], ["Si", 0.6655, 0.8334, 0.6058], ["Si", 0.5018, 0.001, 0.6075], ["Si", 0.6658, 0.334, 0.6055], ["Si", 0.8337, 0.6677, 0.6052], ["Si", 0.8365, 0.1688, 0.6058], ["C", 0.1667, 0.6668, 0.5919], ["C", 0.3347, 0.0012, 0.5935], ["C", 0.1652, 0.1667, 0.5915], ["C", 0.3322, 0.4987, 0.5918], ["C", 0.4995, 0.8339, 0.5924], ["C", 0.4971, 0.3328, 0.5925], ["C", 0.6658, 0.6667, 0.592], ["C", 0.8321, 0.9995, 0.5917], ["C", 0.6677, 0.1672, 0.5927], ["C", 0.8327, 0.501, 0.5919], ["C", 0.0008, 0.8313, 0.5913], ["C", 0.0004, 0.3368, 0.5926], ["Si", 0.1665, 0.6666, 0.5504], ["Si", 0.3337, 0.0002, 0.551], ["Si", 0.1668, 0.167, 0.55], ["Si", 0.333, 0.4995, 0.5502], ["Si", 0.4997, 0.8337, 0.5505], ["Si", 0.499, 0.3331, 0.5505], ["Si", 0.6663, 0.6665, 0.5501], ["Si", 0.8328, 0.9999, 0.55], ["Si", 0.6667, 0.1665, 0.5505], ["Si", 0.8335, 0.5003, 0.5503], ["Si", 0.0003, 0.8325, 0.5499], ["Si", 0.0002, 0.3344, 0.5505], ["C", 0.1667, 0.5, 0.5362], ["C", 0.3333, 0.8333, 0.5362], ["C", 0.1667, 1.0, 0.5362], ["C", 0.3333, 0.3333, 0.5362], ["C", 0.5, 0.6667, 0.5362], ["C", 0.5, 0.1667, 0.5362], ["C", 0.6667, 0.5, 0.5362], ["C", 0.8333, 0.8333, 0.5362], ["C", 0.6667, 1.0, 0.5362], ["C", 0.8333, 0.3333, 0.5362], ["C", 0.0, 0.6667, 0.5362], ["C", 0.0, 0.1667, 0.5362], ["Si", 0.1667, 0.5, 0.4944], ["Si", 0.3333, 0.8333, 0.4944], ["Si", 0.1667, 1.0, 0.4944], ["Si", 0.3333, 0.3333, 0.4944], ["Si", 0.5, 0.6667, 0.4944], ["Si", 0.5, 0.1667, 0.4944], ["Si", 0.6667, 0.5, 0.4944], ["Si", 0.8333, 0.8333, 0.4944], ["Si", 0.6667, 1.0, 0.4944], ["Si", 0.8333, 0.3333, 0.4944], ["Si", 0.0, 0.6667, 0.4944], ["Si", 0.0, 0.1667, 0.4944], ["C", 0.1667, 0.6667, 0.4804], ["C", 0.3333, 0.0, 0.4804], ["C", 0.1667, 0.1667, 0.4804], ["C", 0.3333, 0.5, 0.4804], ["C", 0.5, 0.8333, 0.4804], ["C", 0.5, 0.3333, 0.4804], ["C", 0.6667, 0.6667, 0.4804], ["C", 0.8333, 0.0, 0.4804], ["C", 0.6667, 0.1667, 0.4804], ["C", 0.8333, 0.5, 0.4804], ["C", 0.0, 0.8333, 0.4804], ["C", 0.0, 0.3333, 0.4804], ["Si", 0.1667, 0.6667, 0.4387], ["Si", 0.3333, 0.0, 0.4387], ["Si", 0.1667, 0.1667, 0.4387], ["Si", 0.3333, 0.5, 0.4387], ["Si", 0.5, 0.8333, 0.4387], ["Si", 0.5, 0.3333, 0.4387], ["Si", 0.6667, 0.6667, 0.4387], ["Si", 0.8333, 0.0, 0.4387], ["Si", 0.6667, 0.1667, 0.4387], ["Si", 0.8333, 0.5, 0.4387], ["Si", 0.0, 0.8333, 0.4387], ["Si", 0.0, 0.3333, 0.4387], ["C", 1.0, 0.5, 0.4249], ["C", 0.1667, 0.8333, 0.4249], ["C", 0.0, 0.0, 0.4249], ["C", 0.1667, 0.3333, 0.4249], ["C", 0.3333, 0.6667, 0.4249], ["C", 0.3333, 0.1667, 0.4249], ["C", 0.5, 0.5, 0.4249], ["C", 0.6667, 0.8333, 0.4249], ["C", 0.5, 1.0, 0.4249], ["C", 0.6667, 0.3333, 0.4249], ["C", 0.8333, 0.6667, 0.4249], ["C", 0.8333, 0.1667, 0.4249], ["Si", 1.0, 0.5, 0.3831], ["Si", 0.1667, 0.8333, 0.3831], ["Si", 0.0, 0.0, 0.3831], ["Si", 0.1667, 0.3333, 0.3831], ["Si", 0.3333, 0.6667, 0.3831], ["Si", 0.3333, 0.1667, 0.3831], ["Si", 0.5, 0.5, 0.3831], ["Si", 0.6667, 0.8333, 0.3831], ["Si", 0.5, 1.0, 0.3831], ["Si", 0.6667, 0.3333, 0.3831], ["Si", 0.8333, 0.6667, 0.3831], ["Si", 0.8333, 0.1667, 0.3831], ["C", 0.1667, 0.6667, 0.3692], ["C", 0.3333, 0.0, 0.3692], ["C", 0.1667, 0.1667, 0.3692], ["C", 0.3333, 0.5, 0.3692], ["C", 0.5, 0.8333, 0.3692], ["C", 0.5, 0.3333, 0.3692], ["C", 0.6667, 0.6667, 0.3692], ["C", 0.8333, 0.0, 0.3692], ["C", 0.6667, 0.1667, 0.3692], ["C", 0.8333, 0.5, 0.3692], ["C", 0.0, 0.8333, 0.3692], ["C", 0.0, 0.3333, 0.3692], ["H", 0.1667, 0.6667, 0.3455], ["H", 0.3333, 0.0, 0.3455], ["H", 0.1667, 0.1667, 0.3455], ["H", 0.3333, 0.5, 0.3455], ["H", 0.5, 0.8333, 0.3455], ["H", 0.5, 0.3333, 0.3455], ["H", 0.6667, 0.6667, 0.3455], ["H", 0.8333, 0.0, 0.3455], ["H", 0.6667, 0.1667, 0.3455], ["H", 0.8333, 0.5, 0.3455], ["H", 0.0, 0.8333, 0.3455], ["H", 0.0, 0.3333, 0.3455], ["Si", 0.9978, 0.5004, 0.001], ["Si", 0.1639, 0.8347, 0.0], ["Si", 0.9969, 0.9994, 0.0001], ["Si", 0.1643, 0.3355, 0.9993], ["Si", 0.331, 0.6722, 0.9997], ["Si", 0.3323, 0.1652, 0.9997], ["Si", 0.4981, 0.4994, 0.0022], ["Si", 0.6572, 0.8237, 0.001], ["Si", 0.4992, 0.9991, 0.9986], ["Si", 0.665, 0.333, 0.0011], ["Si", 0.8297, 0.6647, 0.9978], ["Si", 0.8295, 0.1679, 0.0007], ["C", 0.1645, 0.6685, 0.0143], ["C", 0.3327, 0.9992, 0.0134], ["C", 0.1654, 0.1679, 0.0131], ["C", 0.3305, 0.5023, 0.0135], ["C", 0.4981, 0.8343, 0.0143], ["C", 0.4968, 0.332, 0.0141], ["C", 0.6661, 0.6648, 0.0147], ["C", 0.8271, 0.9966, 0.0127], ["C", 0.6629, 0.165, 0.0142], ["C", 0.8313, 0.5007, 0.0139], ["C", 0.9965, 0.8324, 0.0132], ["C", 0.9979, 0.3326, 0.0141], ["Si", 0.1666, 0.6674, 0.0557], ["Si", 0.3334, 0.9997, 0.0553], ["Si", 0.1667, 0.167, 0.0552], ["Si", 0.3324, 0.5005, 0.0555], ["Si", 0.4996, 0.8337, 0.0557], ["Si", 0.4993, 0.3328, 0.0558], ["Si", 0.6673, 0.6666, 0.056], ["Si", 0.8319, 0.9991, 0.0553], ["Si", 0.6658, 0.166, 0.0557], ["Si", 0.8331, 0.5006, 0.0555], ["Si", 0.9992, 0.8327, 0.0552], ["Si", 0.9999, 0.3333, 0.0557], ["C", 0.1667, 0.5, 0.0694], ["C", 0.3333, 0.8333, 0.0694], ["C", 0.1667, 1.0, 0.0694], ["C", 0.3333, 0.3333, 0.0694], ["C", 0.5, 0.6667, 0.0694], ["C", 0.5, 0.1667, 0.0694], ["C", 0.6667, 0.5, 0.0694], ["C", 0.8333, 0.8333, 0.0694], ["C", 0.6667, 1.0, 0.0694], ["C", 0.8333, 0.3333, 0.0694], ["C", 0.0, 0.6667, 0.0694], ["C", 0.0, 0.1667, 0.0694], ["Si", 0.1667, 0.5, 0.1113], ["Si", 0.3333, 0.8333, 0.1113], ["Si", 0.1667, 1.0, 0.1113], ["Si", 0.3333, 0.3333, 0.1113], ["Si", 0.5, 0.6667, 0.1113], ["Si", 0.5, 0.1667, 0.1113], ["Si", 0.6667, 0.5, 0.1113], ["Si", 0.8333, 0.8333, 0.1113], ["Si", 0.6667, 1.0, 0.1113], ["Si", 0.8333, 0.3333, 0.1113], ["Si", 0.0, 0.6667, 0.1113], ["Si", 0.0, 0.1667, 0.1113], ["C", 0.1667, 0.6667, 0.1252], ["C", 0.3333, 0.0, 0.1252], ["C", 0.1667, 0.1667, 0.1252], ["C", 0.3333, 0.5, 0.1252], ["C", 0.5, 0.8333, 0.1252], ["C", 0.5, 0.3333, 0.1252], ["C", 0.6667, 0.6667, 0.1252], ["C", 0.8333, 0.0, 0.1252], ["C", 0.6667, 0.1667, 0.1252], ["C", 0.8333, 0.5, 0.1252], ["C", 0.0, 0.8333, 0.1252], ["C", 0.0, 0.3333, 0.1252], ["Si", 0.1667, 0.6667, 0.167], ["Si", 0.3333, 0.0, 0.167], ["Si", 0.1667, 0.1667, 0.167], ["Si", 0.3333, 0.5, 0.167], ["Si", 0.5, 0.8333, 0.167], ["Si", 0.5, 0.3333, 0.167], ["Si", 0.6667, 0.6667, 0.167], ["Si", 0.8333, 0.0, 0.167], ["Si", 0.6667, 0.1667, 0.167], ["Si", 0.8333, 0.5, 0.167], ["Si", 0.0, 0.8333, 0.167], ["Si", 0.0, 0.3333, 0.167], ["C", 1.0, 0.5, 0.1807], ["C", 0.1667, 0.8333, 0.1807], ["C", 0.0, 0.0, 0.1807], ["C", 0.1667, 0.3333, 0.1807], ["C", 0.3333, 0.6667, 0.1807], ["C", 0.3333, 0.1667, 0.1807], ["C", 0.5, 0.5, 0.1807], ["C", 0.6667, 0.8333, 0.1807], ["C", 0.5, 1.0, 0.1807], ["C", 0.6667, 0.3333, 0.1807], ["C", 0.8333, 0.6667, 0.1807], ["C", 0.8333, 0.1667, 0.1807], ["Si", 1.0, 0.5, 0.2226], ["Si", 0.1667, 0.8333, 0.2226], ["Si", 0.0, 0.0, 0.2226], ["Si", 0.1667, 0.3333, 0.2226], ["Si", 0.3333, 0.6667, 0.2226], ["Si", 0.3333, 0.1667, 0.2226], ["Si", 0.5, 0.5, 0.2226], ["Si", 0.6667, 0.8333, 0.2226], ["Si", 0.5, 1.0, 0.2226], ["Si", 0.6667, 0.3333, 0.2226], ["Si", 0.8333, 0.6667, 0.2226], ["Si", 0.8333, 0.1667, 0.2226], ["C", 0.1667, 0.6667, 0.2365], ["C", 0.3333, 0.0, 0.2365], ["C", 0.1667, 0.1667, 0.2365], ["C", 0.3333, 0.5, 0.2365], ["C", 0.5, 0.8333, 0.2365], ["C", 0.5, 0.3333, 0.2365], ["C", 0.6667, 0.6667, 0.2365], ["C", 0.8333, 0.0, 0.2365], ["C", 0.6667, 0.1667, 0.2365], ["C", 0.8333, 0.5, 0.2365], ["C", 0.0, 0.8333, 0.2365], ["C", 0.0, 0.3333, 0.2365], ["H", 0.1667, 0.6667, 0.2602], ["H", 0.3333, 0.0, 0.2602], ["H", 0.1667, 0.1667, 0.2602], ["H", 0.3333, 0.5, 0.2602], ["H", 0.5, 0.8333, 0.2602], ["H", 0.5, 0.3333, 0.2602], ["H", 0.6667, 0.6667, 0.2602], ["H", 0.8333, 0.0, 0.2602], ["H", 0.6667, 0.1667, 0.2602], ["H", 0.8333, 0.5, 0.2602], ["H", 0.0, 0.8333, 0.2602], ["H", 0.0, 0.3333, 0.2602], ["O", 0.6943, 0.088, 0.6821], ["B", 0.4918, 0.6323, 0.8257], ["O", 0.5455, 0.021, 0.8791], ["O", 0.6615, 0.3303, 0.9659], ["O", 0.3198, 0.2476, 0.7653], ["O", 0.6671, 0.8305, 0.6425], ["Hf", 0.3922, 0.1386, 0.7906], ["O", 0.5314, 0.5319, 0.8206], ["O", 0.1307, 0.4968, 0.8692], ["O", 0.8313, 0.1816, 0.9648], ["B", 0.0119, 0.4003, 0.8602], ["O", 0.9976, 0.5204, 0.643], ["O", 0.8316, 0.6727, 0.6426], ["Hf", 0.4018, 0.4018, 0.7256], ["O", 0.9922, 0.0022, 0.9644], ["O", 0.3345, 0.1541, 0.9637], ["O", 0.375, 0.6119, 0.8409], ["O", 0.5824, 0.7827, 0.8189], ["O", 0.2496, 0.7299, 0.7691], ["Hf", 0.2095, 0.5783, 0.7387], ["Hf", 0.6605, 0.4893, 0.6673], ["O", 0.1479, 0.9458, 0.8475], ["Hf", 0.8087, 0.6435, 0.9161], ["Hf", 0.2306, 0.1416, 0.8656], ["B", 0.202, 0.8793, 0.831], ["O", 0.662, 0.3443, 0.6413], ["O", 0.9961, 0.6546, 0.9104], ["B", 0.7538, 0.1438, 0.939], ["O", 0.6707, 0.4238, 0.9185], ["O", 0.1638, 0.838, 0.9631], ["O", 0.3693, 0.5616, 0.7092], ["O", 0.6156, 0.7792, 0.9644], ["O", 0.4913, 0.8595, 0.6858], ["Hf", 0.9489, 0.0304, 0.9245], ["O", 0.9081, 0.067, 0.6829], ["O", 0.5886, 0.4934, 0.7522], ["O", 0.0714, 0.1758, 0.8545], ["O", 0.334, 0.6958, 0.9639], ["B", 0.5629, 0.9847, 0.6701], ["O", 0.3168, 0.8461, 0.9187], ["O", 0.9966, 0.8324, 0.6904], ["O", 0.2369, 0.2442, 0.7045], ["O", 0.1987, 0.5001, 0.9223], ["O", 0.5327, 0.0538, 0.8192], ["B", 0.8918, 0.322, 0.7616], ["B", 0.1267, 0.359, 0.9349], ["O", 0.3362, 0.6552, 0.6413], ["Hf", 0.4674, 0.8699, 0.8463], ["O", 0.7368, 0.4655, 0.8274], ["B", 0.7287, 0.8463, 0.8083], ["Hf", 0.5086, 0.8517, 0.9285], ["O", 0.8541, 0.1709, 0.6415], ["O", 0.7303, 0.0157, 0.926], ["O", 0.7121, 0.2282, 0.9246], ["O", 0.3105, 0.1659, 0.6433], ["Hf", 0.3404, 0.5484, 0.8861], ["O", 0.2645, 0.807, 0.843], ["Hf", 0.1416, 0.657, 0.9368], ["B", 0.8194, 0.1114, 0.669], ["O", 0.0074, 0.5112, 0.9654], ["Hf", 0.0404, 0.6773, 0.6735], ["O", 0.0307, 0.4141, 0.7539], ["B", 0.5273, 0.1376, 0.8796], ["B", 0.2778, 0.8651, 0.7748], ["O", 0.5009, 0.5123, 0.9659], ["Hf", 0.5685, 0.4277, 0.8576], ["Hf", 0.4778, 0.68, 0.6718], ["O", 0.0356, 0.2493, 0.9176], ["O", 0.8098, 0.9888, 0.8148], ["O", 0.6819, 0.5992, 0.8786], ["O", 0.3754, 0.2131, 0.8319], ["O", 0.8627, 0.2684, 0.7919], ["O", 0.3703, 0.9888, 0.7609], ["O", 0.0, 0.9881, 0.6398], ["O", 0.1477, 0.6447, 0.7052], ["O", 0.1627, 0.8228, 0.6427], ["Hf", 0.7, 0.2602, 0.8195], ["O", 0.6628, 0.677, 0.6882], ["O", 0.5041, 0.9936, 0.9621], ["Hf", 0.706, 0.5559, 0.7894], ["O", 0.4938, 0.6418, 0.9242], ["O", 0.8189, 0.6624, 0.9621], ["O", 0.2947, 0.4492, 0.7607], ["O", 0.3696, 0.381, 0.8777], ["Hf", 0.1516, 0.1676, 0.6659], ["Hf", 0.8461, 0.8499, 0.6715], ["O", 0.1608, 0.3411, 0.9633], ["O", 0.4089, 0.1318, 0.8942], ["O", 0.8345, 0.5292, 0.6942], ["O", 0.1649, 0.3258, 0.6424], ["O", 0.8971, 0.3006, 0.8478], ["O", 0.134, 0.2533, 0.7928], ["O", 0.7793, 0.281, 0.743], ["O", 0.7741, 0.7654, 0.7953], ["O", 0.8396, 0.84, 0.909], ["O", 0.596, 0.293, 0.7862], ["B", 0.6834, 0.3319, 0.9363], ["O", 0.5505, 0.3693, 0.7027], ["Hf", 0.2862, 0.0149, 0.9315], ["Hf", 0.9719, 0.1821, 0.8188], ["Hf", 0.7343, 0.4327, 0.7313], ["O", 0.5048, 0.5128, 0.643], ["O", 0.4658, 0.7669, 0.8851], ["O", 0.5122, 0.0047, 0.6436], ["O", 0.8538, 0.5581, 0.7641], ["B", 0.5358, 0.6363, 0.9519], ["B", 0.2453, 0.3179, 0.7739], ["O", 0.2175, 0.9059, 0.8002], ["O", 0.1449, 0.0506, 0.909], ["O", 0.6169, 0.2601, 0.8635]]}, "structure_after_r2scan": {"lattice_angstrom": [[9.228, 5.328, 0.0], [-9.228, 5.328, 0.0], [0.0, 0.0, 45.245]], "sites_fractional": [["Si", 0.0014, 0.5033, 0.6071], ["Si", 0.1694, 0.8313, 0.6067], ["Si", 0.0014, 0.997, 0.6034], ["Si", 0.1666, 0.3328, 0.6057], ["Si", 0.3331, 0.664, 0.6055], ["Si", 0.3312, 0.1653, 0.6067], ["Si", 0.4997, 0.4996, 0.6059], ["Si", 0.6672, 0.8328, 0.6057], ["Si", 0.5032, 0.0003, 0.6072], ["Si", 0.6674, 0.3334, 0.6052], ["Si", 0.8353, 0.6673, 0.6048], ["Si", 0.8378, 0.1679, 0.6056], ["C", 0.1684, 0.6661, 0.5919], ["C", 0.336, 0.0004, 0.5934], ["C", 0.1665, 0.1662, 0.5913], ["C", 0.3338, 0.498, 0.5919], ["C", 0.5009, 0.8334, 0.5924], ["C", 0.4987, 0.3322, 0.5924], ["C", 0.6672, 0.6662, 0.592], ["C", 0.8337, 0.999, 0.5917], ["C", 0.669, 0.1665, 0.5927], ["C", 0.8342, 0.5004, 0.5918], ["C", 0.0023, 0.8312, 0.5913], ["C", 0.0015, 0.336, 0.5925], ["Si", 0.1668, 0.6664, 0.5504], ["Si", 0.3339, 0.9999, 0.5509], ["Si", 0.1668, 0.1668, 0.5499], ["Si", 0.3332, 0.4993, 0.5502], ["Si", 0.5, 0.8336, 0.5505], ["Si", 0.4992, 0.333, 0.5504], ["Si", 0.6665, 0.6664, 0.5501], ["Si", 0.8329, 0.9997, 0.55], ["Si", 0.667, 0.1665, 0.5505], ["Si", 0.8338, 0.5003, 0.5502], ["Si", 0.0005, 0.8324, 0.5499], ["Si", 0.0004, 0.3343, 0.5505], ["C", 0.1667, 0.5, 0.5362], ["C", 0.3333, 0.8333, 0.5362], ["C", 0.1667, 1.0, 0.5362], ["C", 0.3333, 0.3333, 0.5362], ["C", 0.5, 0.6667, 0.5362], ["C", 0.5, 0.1667, 0.5362], ["C", 0.6667, 0.5, 0.5362], ["C", 0.8333, 0.8333, 0.5362], ["C", 0.6667, 1.0, 0.5362], ["C", 0.8333, 0.3333, 0.5362], ["C", 0.0, 0.6667, 0.5362], ["C", 0.0, 0.1667, 0.5362], ["Si", 0.1667, 0.5, 0.4944], ["Si", 0.3333, 0.8333, 0.4944], ["Si", 0.1667, 1.0, 0.4944], ["Si", 0.3333, 0.3333, 0.4944], ["Si", 0.5, 0.6667, 0.4944], ["Si", 0.5, 0.1667, 0.4944], ["Si", 0.6667, 0.5, 0.4944], ["Si", 0.8333, 0.8333, 0.4944], ["Si", 0.6667, 1.0, 0.4944], ["Si", 0.8333, 0.3333, 0.4944], ["Si", 0.0, 0.6667, 0.4944], ["Si", 0.0, 0.1667, 0.4944], ["C", 0.1667, 0.6667, 0.4804], ["C", 0.3333, 0.0, 0.4804], ["C", 0.1667, 0.1667, 0.4804], ["C", 0.3333, 0.5, 0.4804], ["C", 0.5, 0.8333, 0.4804], ["C", 0.5, 0.3333, 0.4804], ["C", 0.6667, 0.6667, 0.4804], ["C", 0.8333, 0.0, 0.4804], ["C", 0.6667, 0.1667, 0.4804], ["C", 0.8333, 0.5, 0.4804], ["C", 0.0, 0.8333, 0.4804], ["C", 0.0, 0.3333, 0.4804], ["Si", 0.1667, 0.6667, 0.4387], ["Si", 0.3333, 0.0, 0.4387], ["Si", 0.1667, 0.1667, 0.4387], ["Si", 0.3333, 0.5, 0.4387], ["Si", 0.5, 0.8333, 0.4387], ["Si", 0.5, 0.3333, 0.4387], ["Si", 0.6667, 0.6667, 0.4387], ["Si", 0.8333, 0.0, 0.4387], ["Si", 0.6667, 0.1667, 0.4387], ["Si", 0.8333, 0.5, 0.4387], ["Si", 0.0, 0.8333, 0.4387], ["Si", 0.0, 0.3333, 0.4387], ["C", 1.0, 0.5, 0.4249], ["C", 0.1667, 0.8333, 0.4249], ["C", 0.0, 0.0, 0.4249], ["C", 0.1667, 0.3333, 0.4249], ["C", 0.3333, 0.6667, 0.4249], ["C", 0.3333, 0.1667, 0.4249], ["C", 0.5, 0.5, 0.4249], ["C", 0.6667, 0.8333, 0.4249], ["C", 0.5, 1.0, 0.4249], ["C", 0.6667, 0.3333, 0.4249], ["C", 0.8333, 0.6667, 0.4249], ["C", 0.8333, 0.1667, 0.4249], ["Si", 1.0, 0.5, 0.3831], ["Si", 0.1667, 0.8333, 0.3831], ["Si", 0.0, 0.0, 0.3831], ["Si", 0.1667, 0.3333, 0.3831], ["Si", 0.3333, 0.6667, 0.3831], ["Si", 0.3333, 0.1667, 0.3831], ["Si", 0.5, 0.5, 0.3831], ["Si", 0.6667, 0.8333, 0.3831], ["Si", 0.5, 1.0, 0.3831], ["Si", 0.6667, 0.3333, 0.3831], ["Si", 0.8333, 0.6667, 0.3831], ["Si", 0.8333, 0.1667, 0.3831], ["C", 0.1667, 0.6667, 0.3692], ["C", 0.3333, 0.0, 0.3692], ["C", 0.1667, 0.1667, 0.3692], ["C", 0.3333, 0.5, 0.3692], ["C", 0.5, 0.8333, 0.3692], ["C", 0.5, 0.3333, 0.3692], ["C", 0.6667, 0.6667, 0.3692], ["C", 0.8333, 0.0, 0.3692], ["C", 0.6667, 0.1667, 0.3692], ["C", 0.8333, 0.5, 0.3692], ["C", 0.0, 0.8333, 0.3692], ["C", 0.0, 0.3333, 0.3692], ["H", 0.1667, 0.6667, 0.3455], ["H", 0.3333, 0.0, 0.3455], ["H", 0.1667, 0.1667, 0.3455], ["H", 0.3333, 0.5, 0.3455], ["H", 0.5, 0.8333, 0.3455], ["H", 0.5, 0.3333, 0.3455], ["H", 0.6667, 0.6667, 0.3455], ["H", 0.8333, 0.0, 0.3455], ["H", 0.6667, 0.1667, 0.3455], ["H", 0.8333, 0.5, 0.3455], ["H", 0.0, 0.8333, 0.3455], ["H", 0.0, 0.3333, 0.3455], ["Si", 0.9995, 0.5004, 0.0006], ["Si", 0.1646, 0.834, 0.0], ["Si", 0.9983, 0.9996, 0.0003], ["Si", 0.1648, 0.3342, 0.9994], ["Si", 0.3335, 0.6718, 0.9995], ["Si", 0.3332, 0.166, 0.0], ["Si", 0.499, 0.4993, 0.0023], ["Si", 0.6598, 0.8253, 0.0014], ["Si", 0.4993, 0.9998, 0.9983], ["Si", 0.6665, 0.3346, 0.9997], ["Si", 0.8304, 0.6653, 0.9978], ["Si", 0.8319, 0.1691, 0.0007], ["C", 0.1662, 0.6683, 0.0139], ["C", 0.333, 0.9991, 0.0134], ["C", 0.1662, 0.1679, 0.0132], ["C", 0.3311, 0.5015, 0.0133], ["C", 0.4996, 0.8354, 0.014], ["C", 0.4992, 0.3325, 0.0138], ["C", 0.6671, 0.6651, 0.0149], ["C", 0.8289, 0.9979, 0.0127], ["C", 0.6641, 0.1666, 0.0133], ["C", 0.8324, 0.5006, 0.0132], ["C", 0.9974, 0.8322, 0.0131], ["C", 0.9994, 0.3332, 0.014], ["Si", 0.1668, 0.6672, 0.0556], ["Si", 0.3335, 0.9995, 0.0553], ["Si", 0.1668, 0.167, 0.0553], ["Si", 0.3323, 0.5003, 0.0554], ["Si", 0.4997, 0.834, 0.0557], ["Si", 0.4999, 0.3329, 0.0557], ["Si", 0.6675, 0.6665, 0.056], ["Si", 0.8321, 0.9992, 0.0554], ["Si", 0.6657, 0.1663, 0.0553], ["Si", 0.8331, 0.5004, 0.0552], ["Si", 0.9993, 0.8325, 0.0552], ["Si", 0.0001, 0.3334, 0.0557], ["C", 0.1667, 0.5, 0.0694], ["C", 0.3333, 0.8333, 0.0694], ["C", 0.1667, 1.0, 0.0694], ["C", 0.3333, 0.3333, 0.0694], ["C", 0.5, 0.6667, 0.0694], ["C", 0.5, 0.1667, 0.0694], ["C", 0.6667, 0.5, 0.0694], ["C", 0.8333, 0.8333, 0.0694], ["C", 0.6667, 1.0, 0.0694], ["C", 0.8333, 0.3333, 0.0694], ["C", 0.0, 0.6667, 0.0694], ["C", 0.0, 0.1667, 0.0694], ["Si", 0.1667, 0.5, 0.1113], ["Si", 0.3333, 0.8333, 0.1113], ["Si", 0.1667, 1.0, 0.1113], ["Si", 0.3333, 0.3333, 0.1113], ["Si", 0.5, 0.6667, 0.1113], ["Si", 0.5, 0.1667, 0.1113], ["Si", 0.6667, 0.5, 0.1113], ["Si", 0.8333, 0.8333, 0.1113], ["Si", 0.6667, 1.0, 0.1113], ["Si", 0.8333, 0.3333, 0.1113], ["Si", 0.0, 0.6667, 0.1113], ["Si", 0.0, 0.1667, 0.1113], ["C", 0.1667, 0.6667, 0.1252], ["C", 0.3333, 0.0, 0.1252], ["C", 0.1667, 0.1667, 0.1252], ["C", 0.3333, 0.5, 0.1252], ["C", 0.5, 0.8333, 0.1252], ["C", 0.5, 0.3333, 0.1252], ["C", 0.6667, 0.6667, 0.1252], ["C", 0.8333, 0.0, 0.1252], ["C", 0.6667, 0.1667, 0.1252], ["C", 0.8333, 0.5, 0.1252], ["C", 0.0, 0.8333, 0.1252], ["C", 0.0, 0.3333, 0.1252], ["Si", 0.1667, 0.6667, 0.167], ["Si", 0.3333, 0.0, 0.167], ["Si", 0.1667, 0.1667, 0.167], ["Si", 0.3333, 0.5, 0.167], ["Si", 0.5, 0.8333, 0.167], ["Si", 0.5, 0.3333, 0.167], ["Si", 0.6667, 0.6667, 0.167], ["Si", 0.8333, 0.0, 0.167], ["Si", 0.6667, 0.1667, 0.167], ["Si", 0.8333, 0.5, 0.167], ["Si", 0.0, 0.8333, 0.167], ["Si", 0.0, 0.3333, 0.167], ["C", 1.0, 0.5, 0.1807], ["C", 0.1667, 0.8333, 0.1807], ["C", 0.0, 0.0, 0.1807], ["C", 0.1667, 0.3333, 0.1807], ["C", 0.3333, 0.6667, 0.1807], ["C", 0.3333, 0.1667, 0.1807], ["C", 0.5, 0.5, 0.1807], ["C", 0.6667, 0.8333, 0.1807], ["C", 0.5, 1.0, 0.1807], ["C", 0.6667, 0.3333, 0.1807], ["C", 0.8333, 0.6667, 0.1807], ["C", 0.8333, 0.1667, 0.1807], ["Si", 1.0, 0.5, 0.2226], ["Si", 0.1667, 0.8333, 0.2226], ["Si", 0.0, 0.0, 0.2226], ["Si", 0.1667, 0.3333, 0.2226], ["Si", 0.3333, 0.6667, 0.2226], ["Si", 0.3333, 0.1667, 0.2226], ["Si", 0.5, 0.5, 0.2226], ["Si", 0.6667, 0.8333, 0.2226], ["Si", 0.5, 1.0, 0.2226], ["Si", 0.6667, 0.3333, 0.2226], ["Si", 0.8333, 0.6667, 0.2226], ["Si", 0.8333, 0.1667, 0.2226], ["C", 0.1667, 0.6667, 0.2365], ["C", 0.3333, 0.0, 0.2365], ["C", 0.1667, 0.1667, 0.2365], ["C", 0.3333, 0.5, 0.2365], ["C", 0.5, 0.8333, 0.2365], ["C", 0.5, 0.3333, 0.2365], ["C", 0.6667, 0.6667, 0.2365], ["C", 0.8333, 0.0, 0.2365], ["C", 0.6667, 0.1667, 0.2365], ["C", 0.8333, 0.5, 0.2365], ["C", 0.0, 0.8333, 0.2365], ["C", 0.0, 0.3333, 0.2365], ["H", 0.1667, 0.6667, 0.2602], ["H", 0.3333, 0.0, 0.2602], ["H", 0.1667, 0.1667, 0.2602], ["H", 0.3333, 0.5, 0.2602], ["H", 0.5, 0.8333, 0.2602], ["H", 0.5, 0.3333, 0.2602], ["H", 0.6667, 0.6667, 0.2602], ["H", 0.8333, 0.0, 0.2602], ["H", 0.6667, 0.1667, 0.2602], ["H", 0.8333, 0.5, 0.2602], ["H", 0.0, 0.8333, 0.2602], ["H", 0.0, 0.3333, 0.2602], ["O", 0.697, 0.0844, 0.6818], ["B", 0.518, 0.6158, 0.8291], ["O", 0.5556, 0.9995, 0.8834], ["O", 0.6647, 0.3398, 0.9638], ["O", 0.3359, 0.2435, 0.7637], ["O", 0.6702, 0.8292, 0.6425], ["Hf", 0.4036, 0.1392, 0.7904], ["O", 0.5507, 0.5117, 0.8235], ["O", 0.1465, 0.4728, 0.8688], ["O", 0.8378, 0.1862, 0.9647], ["B", 0.0258, 0.3687, 0.8628], ["O", 0.0009, 0.5194, 0.6428], ["O", 0.8345, 0.6723, 0.6423], ["Hf", 0.4183, 0.4027, 0.7256], ["O", 0.9948, 0.9998, 0.9645], ["O", 0.3378, 0.1574, 0.9641], ["O", 0.399, 0.599, 0.843], ["O", 0.611, 0.7666, 0.8227], ["O", 0.2692, 0.7298, 0.7685], ["Hf", 0.2225, 0.5751, 0.7382], ["Hf", 0.6682, 0.4899, 0.6672], ["O", 0.1723, 0.9343, 0.8494], ["Hf", 0.8185, 0.6499, 0.9162], ["Hf", 0.2516, 0.1316, 0.8669], ["B", 0.2267, 0.873, 0.8313], ["O", 0.6659, 0.3455, 0.641], ["O", 0.0013, 0.6539, 0.9104], ["B", 0.7613, 0.143, 0.9391], ["O", 0.6776, 0.4204, 0.9143], ["O", 0.1675, 0.8356, 0.9629], ["O", 0.3807, 0.5622, 0.7099], ["O", 0.6229, 0.7818, 0.9648], ["O", 0.4928, 0.8567, 0.6853], ["Hf", 0.9649, 0.0341, 0.9245], ["O", 0.9133, 0.0676, 0.6829], ["O", 0.6035, 0.4795, 0.7543], ["O", 0.0979, 0.1701, 0.8536], ["O", 0.3406, 0.6949, 0.9634], ["B", 0.5646, 0.9826, 0.6698], ["O", 0.32, 0.8409, 0.9185], ["O", 0.0025, 0.8304, 0.6899], ["O", 0.2537, 0.2524, 0.7036], ["O", 0.21, 0.4983, 0.9227], ["O", 0.5699, 0.0342, 0.8229], ["B", 0.9072, 0.3158, 0.7622], ["B", 0.1313, 0.3572, 0.9348], ["O", 0.3407, 0.6543, 0.6412], ["Hf", 0.4869, 0.8518, 0.848], ["O", 0.7557, 0.4479, 0.8307], ["B", 0.7544, 0.8279, 0.811], ["Hf", 0.5138, 0.8504, 0.9281], ["O", 0.8571, 0.1693, 0.6414], ["O", 0.7398, 0.015, 0.9268], ["O", 0.7165, 0.2256, 0.9244], ["O", 0.3123, 0.1653, 0.6427], ["Hf", 0.3536, 0.5317, 0.8877], ["O", 0.2877, 0.795, 0.8408], ["Hf", 0.1484, 0.6551, 0.9366], ["B", 0.8233, 0.1101, 0.6688], ["O", 0.0118, 0.51, 0.9648], ["Hf", 0.0489, 0.6752, 0.6734], ["O", 0.0453, 0.4077, 0.7537], ["B", 0.5453, 0.1215, 0.8826], ["B", 0.303, 0.8652, 0.7753], ["O", 0.5047, 0.5127, 0.9661], ["Hf", 0.5991, 0.4177, 0.8633], ["Hf", 0.4832, 0.6791, 0.6713], ["O", 0.0417, 0.251, 0.9161], ["O", 0.8371, 0.9721, 0.8152], ["O", 0.7034, 0.6091, 0.8773], ["O", 0.3943, 0.1965, 0.8329], ["O", 0.8821, 0.2596, 0.7924], ["O", 0.3978, 0.9904, 0.7621], ["O", 0.004, 0.9886, 0.6397], ["O", 0.1553, 0.6386, 0.7052], ["O", 0.1654, 0.8208, 0.6424], ["Hf", 0.7178, 0.2424, 0.8217], ["O", 0.6688, 0.6757, 0.6883], ["O", 0.4991, 0.9961, 0.9613], ["Hf", 0.7217, 0.5339, 0.792], ["O", 0.5202, 0.6451, 0.9238], ["O", 0.8194, 0.6634, 0.9618], ["O", 0.3083, 0.4447, 0.7611], ["O", 0.3926, 0.3696, 0.8793], ["Hf", 0.1569, 0.1682, 0.6658], ["Hf", 0.8522, 0.8492, 0.6714], ["O", 0.1588, 0.333, 0.9631], ["O", 0.4287, 0.1246, 0.8962], ["O", 0.8444, 0.5286, 0.6942], ["O", 0.1662, 0.323, 0.6422], ["O", 0.9101, 0.2722, 0.8498], ["O", 0.1494, 0.2391, 0.7918], ["O", 0.7935, 0.2757, 0.7436], ["O", 0.795, 0.7447, 0.7972], ["O", 0.8576, 0.8472, 0.9076], ["O", 0.6118, 0.2785, 0.789], ["B", 0.6875, 0.3315, 0.9346], ["O", 0.564, 0.368, 0.703], ["Hf", 0.3018, 0.0138, 0.9336], ["Hf", 0.9896, 0.1687, 0.8184], ["Hf", 0.7491, 0.4282, 0.7314], ["O", 0.51, 0.5118, 0.6431], ["O", 0.4545, 0.747, 0.8872], ["O", 0.5143, 0.0035, 0.6434], ["O", 0.8689, 0.5459, 0.765], ["B", 0.5495, 0.6395, 0.9525], ["B", 0.2603, 0.3125, 0.7733], ["O", 0.2395, 0.9053, 0.8006], ["O", 0.1615, 0.051, 0.9101], ["O", 0.6356, 0.2382, 0.8654]]}, "definitions": "The barrier for holes is the channel's valence edge less the insulator's, and that for electrons is the insulator's conduction edge less the channel's. By our own rule, the glass's valence edge passes over one filled level for every 20 anions, which in oxides usually puts it 0.2 to 0.7 eV under the highest, and with nitrogen can put it further. Its conduction edge passes over up to as many empty levels that are spread over fewer than ten atoms.", "run_times": ["r²SCAN and HSE06 on the channel's crystal (8 atoms): 8 s on 16 vCPUs (Intel Xeon).", "melt, quench and vibrations of the glass with PET-MAD, 6 runs (112 atoms): 1,293 to 2,456 s each on 4 vCPUs (AMD EPYC, Intel Xeon).", "r²SCAN relaxation of the glass in the DFT code, 6 runs (112 atoms): 254 to 1,064 s each on 16 vCPUs (AMD EPYC, Intel Xeon).", "levels of the glass in the DFT code, once with HSE06 and twice with dielectric-dependent PBE0, 6 runs (112 atoms): 406 to 943 s each on 16 vCPUs (AMD EPYC, Intel Xeon).", "melt and quench of the insulator on the channel with PET-MAD, 10 runs (278 atoms): 622 to 1,452 s each on 16 vCPUs (AMD EPYC, Intel Xeon).", "r²SCAN relaxation of the stack in the DFT code, 10 runs (374 atoms): 178 to 720 s each on 16 vCPUs (AMD EPYC, Intel Xeon)."]}